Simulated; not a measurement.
{"reaction": "[InH2(SH)]2 → 2 InH2(SH)", "what": "Splitting the dimer of dihydrido(sulfanyl)indium, in the gas", "ligands": {"SH": "sulfanyl"}, "about": "Each species is calculated as one uncharged molecule in vacuum, in its lowest form found, whatever its form in a real solid, liquid or vapour. Molecules are chosen to fill series, and some have never been made.", "series": ["Splitting the dimer of MH2(SH), in the gas", "Splitting the dimer of In(SH)Z2, in the gas", "Splitting the dimer of InH2Z, in the gas"], "method": {"program": "The DFT code, in Gaussian basis sets, with all electrons and scalar relativity (X2C).", "structures": "Shapes, conformers and spins were searched with the learned potential OrbMol-v2. The lowest few of each spin were then relaxed in PBE0-D3(BJ), which also gave the harmonic vibrations. That used x2c-TZVPPall on C and H, and the energies' basis on other atoms.", "energies": "Single points on those structures, each with a search for lower electronic states, in x2c-TZVPPall (quadruple zeta from K on) with added diffuse functions, and with no counterpoise correction. Open shells are unrestricted, and so is a singlet where that lowers it. Each species has the spin that is lowest in ωB97M-V, which is the main method. ωB97M(2) is a double hybrid.", "CCSD(T)": "On restricted Hartree–Fock orbitals, in x2c-TZVPPall, plus MP2's change on going to x2c-QZVPPall with added diffuse functions. Hf to Hg instead have cc-pwCVTZ-PP and cc-pwCVQZ-PP, with core potentials. The valence is correlated, with any shells just under it, and the rest is frozen. It isn't extrapolated to a complete basis.", "thermal_terms": "An ideal gas at 1 bar, of rigid rotors with PBE0-D3(BJ)'s unscaled harmonic vibrations. The entropy of modes under about 100 cm⁻¹ is damped by Grimme's formula. Only one conformer counts, so entropies and free energies of floppy molecules are rough. All the methods share these terms, and the spin–orbit shift.", "charges_and_bond_orders": "Intrinsic charges and spin populations come from the DFT code's own form of intrinsic atomic orbitals, and bond orders are Wiberg–Mayer indices in similar orbitals.", "spin_orbit_coupling": "Its shift is that of self-consistent two-component PBE0, in a triple-zeta basis with spin–orbit core potentials on heavy atoms. A light degenerate radical has its first-order lowering instead, and a free F, Cl or Br atom has its hydride's shift plus that lowering (an atom's from the DFT code's built-in PBE atom)."}, "check_against_measurements": "This reaction counts as unchecked, as the check had too few cases like it. On 20 measured enthalpies of splitting dimers (halides of Li, Na, K, Al, Ga, In, Sn and Fe, and Al2Me6), ωB97M-V is off by a mean of 5 kJ/mol (3.1%), and passes the marks that were set beforehand.", "check_of_the_search": "Of 139 random reactions that were searched again, with 2.5 times the effort and other random starts, 0 of 263 species and 2 of 32 saddles came out over 4 kJ/mol lower. The largest fall in a barrier was 41 kJ/mol (13%). The reaction enthalpies moved by a mean of 0.1 kJ/mol (0.04%). That leaves out 1 whose repeat hadn't ended.", "products_less_reactants": {"enthalpy_at_298_K_kJ_per_mol": {"ωB97M-V": 137.5, "PBE0-D3(BJ)": 140.9, "r²SCAN-D4": 142.0, "ωB97M(2)": 141.0, "CCSD(T)": 138.1}, "agreement": "The 5 values agree on its sign. They span 5 kJ/mol, or 3% of ωB97M-V's.", "its_parts_kJ_per_mol": {"ωB97M-V electronic energy": 144.9, "spin–orbit shift": -0.4, "PBE0-D3(BJ) zero-point energy": -8.0, "heating to 298 K": 1.0}, "PBE0-D3(BJ)_entropy_at_298_K_J_per_mol_K": 180, "ωB97M-V_Gibbs_energy_at_1_bar_kJ_per_mol": {"298 K": 84, "500 K": 46, "700 K": 10}, "D3(BJ)_dispersion's_part_of_PBE0's_value_kJ_per_mol": 14.9}, "ceilings_on_the_rate": {"method": "A rough ceiling, as no path was searched: the equilibrium constant, times the rate at which the two products would rejoin if every collision of hard spheres 5 Å across did so, and at most kT/h. A barrier to rejoining, a change of spin or the need to line up makes the real rate lower, perhaps by powers of ten. It's the forward rate alone, in the high-pressure limit, so a small molecule at a reactor's pressure can be far slower, and a surface far faster. The rates aren't checked against measurements, and an error of 10 kJ/mol changes one 8-fold at 300 °C. The methods share their entropies, whose error can be tenfold too, and isn't in the spread.", "200 °C": {"log10_of_the_rate_per_s": {"ωB97M-V": 3.7, "PBE0-D3(BJ)": 3.3, "r²SCAN-D4": 3.2, "ωB97M(2)": 3.3, "CCSD(T)": 3.6}, "spread_across_methods_in_powers_of_ten": 0.5, "in_ωB97M-V": {"set_by": "the products' parting", "ΔH_kJ_per_mol": 135, "log10_of_the_prefactor_of_exp(−ΔH/RT)_per_s": 18.6}}, "300 °C": {"log10_of_the_rate_per_s": {"ωB97M-V": 6.3, "PBE0-D3(BJ)": 6.0, "r²SCAN-D4": 5.9, "ωB97M(2)": 6.0, "CCSD(T)": 6.2}, "spread_across_methods_in_powers_of_ten": 0.4, "in_ωB97M-V": {"set_by": "the products' parting", "ΔH_kJ_per_mol": 134, "log10_of_the_prefactor_of_exp(−ΔH/RT)_per_s": 18.5}}, "400 °C": {"log10_of_the_rate_per_s": {"ωB97M-V": 8.1, "PBE0-D3(BJ)": 7.9, "r²SCAN-D4": 7.8, "ωB97M(2)": 7.9, "CCSD(T)": 8.1}, "spread_across_methods_in_powers_of_ten": 0.4, "in_ωB97M-V": {"set_by": "the products' parting", "ΔH_kJ_per_mol": 132, "log10_of_the_prefactor_of_exp(−ΔH/RT)_per_s": 18.4}}}, "species": [{"species": "[InH2(SH)]2", "name": "dihydrido(sulfanyl)indium dimer", "formula": "H6In2S2", "spin": "singlet", "starts_relaxed": {"by the learned potential": 64, "by DFT, until clearly higher": 4}, "in_PBE0-D3(BJ)": {"bonds_to_the_centre": [{"ligand": "H", "count": 4, "distances_Å": {"In–H": 1.71}, "bond_order": 0.93, "relaxed_force_constant_N_per_m": 199, "ligand's_intrinsic_charge_e": -0.16}, {"ligand": "SH", "count": 2, "binds": "bridging", "distances_Å": {"In–S": [2.602, 2.602]}, "sum_of_those_bonds'_orders": 1.2, "ligand's_intrinsic_charge_e": -0.19}], "angles_degrees": {"H–In–H": [134], "H–In–S": [105, 107], "S–In–S": [92]}, "distance_between_the_centres_Å": 3.588, "bond_order_between_the_centres": 0.05, "centre's_charge_e": {"intrinsic": 0.52, "Bader": 1.17}, "dipole_moment_D": 1.31, "highest_filled_level_eV": -7.86, "orbital_gap_eV": 6.91, "zero_point_energy_kJ_per_mol": 118.2, "entropy_at_298_K_J_per_mol_K": 401, "strongest_harmonic_infrared_bands_[cm⁻¹,km/mol]": [[235, 85], [560, 350], [579, 291], [1843, 234], [1865, 391]], "atoms_Å": "In 0.000 0.000 0.000; H 0.542 -1.314 0.950; H -0.886 1.428 0.324; S 2.085 0.710 -1.386; H 1.529 1.834 -1.864; In 1.179 -0.817 -3.289; H 1.980 -2.310 -3.060; H 0.893 0.196 -4.638; S -1.106 -1.110 -2.078; H -1.636 0.030 -2.550"}}, {"species": "InH2(SH)", "name": "dihydrido(sulfanyl)indium", "formula": "H3InS", "spin": "singlet", "starts_relaxed": {"by the learned potential": 24, "by DFT, until clearly higher": 3}, "in_PBE0-D3(BJ)": {"bonds_to_the_centre": [{"ligand": "H", "count": 2, "distances_Å": {"In–H": 1.712}, "bond_order": 0.93, "relaxed_force_constant_N_per_m": 198, "ligand's_intrinsic_charge_e": -0.17}, {"ligand": "SH", "count": 1, "distances_Å": {"In–S": 2.391}, "bond_order": 1.08, "relaxed_force_constant_N_per_m": 179, "ligand's_intrinsic_charge_e": -0.28}], "angles_degrees": {"H–In–H": [130], "H–In–S": [114, 116]}, "centre's_charge_e": {"intrinsic": 0.62, "Bader": 1.15}, "dipole_moment_D": 1.61, "highest_filled_level_eV": -7.44, "orbital_gap_eV": 5.72, "zero_point_energy_kJ_per_mol": 55.1, "entropy_at_298_K_J_per_mol_K": 291, "strongest_harmonic_infrared_bands_[cm⁻¹,km/mol]": [[345, 58], [519, 85], [572, 168], [1843, 113], [1855, 213]], "atoms_Å": "In 0.000 0.000 0.000; H 0.513 -1.633 0.052; H -0.619 0.910 -1.313; S 0.193 1.144 2.091; H -0.280 2.308 1.617"}}], "notes_on_the_results": {"remarks": ["The dimer is bridged by 2 SH."]}, "run_times": ["search over shapes, conformers and spins, with the learned potential OrbMol-v2, 2 runs (5 to 10 atoms): 20 to 72 s each on 4 vCPUs (AMD EPYC).", "PBE0-D3(BJ) relaxations and vibrations, in the DFT code, 2 runs (5 to 10 atoms): 107 to 800 s each on 4 vCPUs (AMD EPYC).", "single points in four functionals, with PBE0's charges and bond orders, in the DFT code, 2 runs (5 to 10 atoms): 42 to 159 s each on 4 vCPUs (AMD EPYC).", "PBE0 single points without and with spin–orbit coupling, in the DFT code, 2 runs (5 to 10 atoms): 7 to 20 s each on 4 vCPUs (AMD EPYC, Intel Xeon).", "CCSD(T) in a triple-zeta basis, and MP2 in a quadruple-zeta one, in the DFT code (10 atoms): 55 s on 16 vCPUs (AMD EPYC).", "CCSD(T) in a triple-zeta basis, and MP2 in a quadruple-zeta one, in the DFT code (5 atoms): 14 s on 8 vCPUs (AMD EPYC)."]}